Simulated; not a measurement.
{"formula": "Cu2CdGeS4", "space_group": "Pmn2_1", "property": "the gap and the moments in a hybrid functional", "method": {"name": "a hybrid functional, starting from the crystal as relaxed in r²SCAN", "program": "dft", "settings": {"hybrid": "B3LYP"}, "run_in": "B3LYP", "as_run": ["The DFT code calculated the crystal as relaxed in r²SCAN, with no atom moved, in B3LYP, which has 20% exact exchange at every range, with parameters fitted to molecules."], "in_general": "Bands and any moments are made self-consistent in the hybrid from the ground state's magnetic order, with atoms held and without spin–orbit coupling. The less a crystal screens, the more exact exchange it needs. In our tests against 125 nonmagnetic solids' measured gaps, HSE06 was mostly nearer where PBE0 gave under 5 eV, which averaged 0.5 too wide. PBE0 was nearer above. Beyond 6.5 eV both fell short. The DFT code gives the levels and the moments, and our own scripts find the band edges among them."}, "notes": ["The DFT code calculated the crystal as relaxed in r²SCAN, with no atom moved, in B3LYP, which has 20% exact exchange at every range, with parameters fitted to molecules."], "structure": {"cell": {"a": 7.698, "b": 6.536, "c": 6.293}, "sites": [["Cu", "4b", 0.2494, 0.172, 0], ["Cd", "2a", 0, 0.3423, 0.498], ["Ge", "2a", 0, 0.6776, 0.9958], ["S", "2a", 0, 0.3451, 0.9027], ["S", "2a", 0, 0.7047, 0.3523], ["S", "4b", 0.2304, 0.8449, 0.863]], "relaxed_in": "r²SCAN", "starting_structure": "a measured one from the Crystallography Open Database"}, "values": {"band_gap_by_B3LYP_in_eV": 1.93}, "notes_on_the_results": {"notes": ["Band gap (B3LYP): 1.93 eV, direct, at Γ. r²SCAN's own gap is 0.81 eV, and direct."]}, "run_times": {"this_calculation": ["B3LYP single point (16 atoms, 54 k-points): 82 s on 16 vCPUs (Intel Xeon).", "B3LYP single point with band energies (16 atoms, 54 k-points, bands at 3 k-points): 82 s on 16 vCPUs (Intel Xeon).", "Together these used 44 vCPU-minutes."]}}